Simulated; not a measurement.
{"material": "P6₃/mmc C(0001) on P6₃/mcm Ti₅Si₃(0001)", "family": "joints between two conductors", "design": {"substrate": "Ti5Si3", "film": "C P6_3/mmc", "fit": 1}, "method": "One abrupt interface between two stoichiometric slabs in vacuum, at 0 K, with the film strained to the substrate. Indices are on the axes of each space group's standard setting. Each crystal was relaxed beforehand in r²SCAN+rVV10 in VASP. The learned potential PET-MAD ranked its faces and endings, and with D3 chose the arrangement, and but for magnetic metals and some other magnets set the film's thinning and inner displacements and each slab's far face, which DFT holds as they are. r²SCAN+rVV10 in our DFT code (PAW, 480 eV, dipole correction) relaxed up to 6 Å on each side of the interface, and the same atoms of each slab alone, for up to three pairs of endings. The values are those of the pair with the highest work of separation less the cost of its two cuts, which is the potential's less what the bare slabs gain in DFT.", "check_against_measurements": {"summary": "The works were compared with published values for 30 pairs. The 6 pairs of solid elements, whose values rest on estimated surface energies, were 0.27 J/m² off (root mean square), but the 24 of a metal on a carbide, nitride or boride, mostly measured as liquid drops and then raised by 28% (the median by which the solid metals' calculated surface energies exceed their liquids' measured surface tensions), were 1.3 J/m² too high on average, and their differences hardly beat predicting none (1.15 against 1.26 J/m²). The work functions of 41 faces, nearly all of elements, were 0.31 eV off, and 0.11 eV too low on average. Works between other compounds, and the distance, are unchecked. About a fifth of the library was added after this comparison: most of its magnets, ordered alloys and semimetals, every crystal of over 24 atoms, and those with Pr, Nd or a noble gas.", "properties": {"work of separation": {"bar": "missed, with an error in a change of 1.18 J/m², against a bar of 0.45 and 1.44 for predicting no change", "least_change_taken_as_resolved": "1.45 J/m²"}, "contact potential": {"bar": "missed, with an error in a change of 0.41 eV, against a bar of 0.30 and 0.82 for predicting no change", "least_change_taken_as_resolved": "0.45 eV"}}}, "warnings": ["Nothing tests how far the two crystals would react in time, or whether this interface could be grown. Other faces, endings or oxygen contents can give very different values."], "caution": "Some of these results are doubtful; see the notes after them.", "substrate": {"formula": "Ti5Si3", "space_group": "P6_3/mcm", "lattice_lengths_A": [7.44, 7.44, 5.104], "face": "(0001)", "cells_in_the_ending": 1, "outer_planes_before_relaxing": "Ti₂, Ti₃Si₃ at 1.3 Å, Ti₂ at 2.6 Å", "on_the_relaxed_bare_face": "each element's outermost atom lies at a depth of 0.0 Å for Ti and 1.1 Å for Si", "bare_work_function_eV": 2.91}, "film": {"formula": "C", "space_group": "P6_3/mmc", "lattice_lengths_A": [2.456, 2.456, 6.64], "face": "(0001)", "cells_in_the_ending": 1, "outer_planes_before_relaxing": "C₂, C₂ at 3.3 Å", "note": "The lattice lengths are the unstrained crystal's, and the bare levels the strained film's.", "bare_work_function_eV": 4.37}, "fit": "9 cells of C(0001) on 1 of Ti₅Si₃(0001), with [2-1-10] along [11-20], in 47.9 Å² and 112 atoms; the film is strained by +1.0% and +1.0% in the plane and +0.3% along its normal", "values": {"work_of_separation_J_per_m2": 1.37, "shortest_distance_across_A": 2.39, "contact_potential_eV": 1.46}, "standard_errors": {"contact_potential_eV": 0.11}, "definitions": {"work_of_separation_J_per_m2": "The energy to part the interface into two relaxed slabs, with the film still strained.", "shortest_distance_across_A": "The shortest distance between an atom of the substrate and one of the film.", "contact_potential_eV": "The film's work function less the substrate's, on the bare faces that join.", "standard_errors": "Rough allowances for tied endings, a field in a slab, charge in r²SCAN's bands or a semimetal's gap on the k-mesh. They aren't statistical, and leave out the method's own error."}, "search": ["the learned potential PET-MAD, with D3's dispersion, relaxed 32 placings of 3 pairs of endings, and has a work of separation of 1.31 J/m² for this one", "Ti₅Si₃ ends, before relaxing and in one cell of its face, in Ti₂, Ti₃Si₃ at 1.3 Å, Ti₂ at 2.6 Å", "C ends, before relaxing and in one cell of its face, in C₂, C₂ at 3.3 Å"], "other_endings": ["in the same DFT with Ti₅Si₃ ending in Ti, Ti₃Si₃ at 1.3 Å, Ti₂ at 2.6 Å (the cut goes through a plane of Ti₂, and leaves it partly filled, with Ti), which ranks 0.48 J/m² behind: contact potential +1.12 eV and work of separation 0.92 J/m², with a bare work function of 3.25 eV for Ti₅Si₃ and C–Ti nearest across (its joined cell's furthest atom, of C, moved 0.16 Å; less sure, for a rearranged bare slab)", "in the same DFT with Ti₅Si₃ ending in Ti₃Si₃, Ti₂ at 1.3 Å, Ti₃Si₃ at 2.6 Å, which ranks 0.99 J/m² behind: contact potential −0.04 eV and work of separation 0.36 J/m², with a bare work function of 4.41 eV for Ti₅Si₃ and C–Ti nearest across (its joined cell's furthest atom, of C, moved 0.24 Å; less sure, for a rearranged bare slab)"], "bonding": "shortest distance across 2.39 Å (C–Ti, the film's atom first); contacts within 1.17 times their covalent radii and 0.7 Å of both atoms' shortest: C–Ti 25.0 per nm² at 2.39–2.41 Å", "structure": {"cell_A": [[7.44, 0.0, 0.0], [-3.72, 6.443, 0.0], [0.0, 0.0, 38.4]], "symbols": "Ti Ti Ti Si Si Si Ti Ti Ti Ti Ti Si Si Si Ti Ti Ti Ti Ti Si Si Si Ti Ti Ti Ti Ti Si Si Si Ti Ti Ti Ti Ti Si Si Si Ti Ti C C C C C C C C C C C C C C C C C C C C C C C C C C C C C C C C C C C C C C C C C C C C C C C C C C C C C C C C C C C C C C C C C C C C C C C C", "substrate_atoms": 40, "positions_from_the_learned_potential_A": [[-2.81, 4.87, 7.41], [5.63, 0.0, 7.41], [0.91, 1.57, 7.4], [-1.45, 2.51, 7.31], [2.9, 0.0, 7.31], [2.27, 3.94, 7.31], [-0.0, 4.3, 8.37], [3.72, 2.15, 8.37], [6.52, 1.6, 9.83], [-1.87, 6.44, 9.83], [2.8, 4.84, 9.83], [-2.25, 3.9, 9.79], [4.51, 0.0, 9.79], [1.47, 2.54, 9.79], [3.72, 2.15, 11.06], [-0.0, 4.29, 11.06], [4.65, 4.83, 12.34], [1.86, 6.44, 12.34], [0.93, 1.61, 12.34], [-1.46, 2.53, 12.34], [-0.8, 6.44, 12.34], [2.26, 3.92, 12.34], [0.0, 4.3, 13.62], [3.72, 2.15, 13.62], [-0.93, 1.61, 14.93], [-1.86, 6.44, 14.93], [2.79, 4.83, 14.92], [-2.26, 3.91, 14.87], [0.8, 6.44, 14.87], [1.46, 2.53, 14.87], [3.72, 2.15, 16.2], [0.0, 4.3, 16.2], [-2.8, 4.85, 17.31], [5.6, 0.0, 17.3], [0.93, 1.6, 17.31], [-1.48, 2.56, 17.48], [2.96, 0.0, 17.49], [2.24, 3.89, 17.48], [0.0, 4.29, 18.85], [3.72, 2.16, 18.84], [-2.4, 4.31, 31.09], [-1.16, 3.6, 31.09], [-2.38, 4.32, 27.59], [5.06, 2.88, 27.59], [-2.43, 4.31, 24.1], [-1.19, 3.59, 24.1], [-1.25, 5.0, 20.72], [-1.24, 3.57, 20.72], [0.08, 4.31, 31.09], [1.32, 3.6, 31.09], [0.1, 4.32, 27.59], [0.1, 2.88, 27.59], [0.05, 4.31, 24.1], [1.29, 3.59, 24.1], [1.24, 5.0, 20.71], [1.23, 3.57, 20.71], [2.56, 4.31, 31.09], [3.8, 3.6, 31.09], [2.58, 4.32, 27.59], [2.58, 2.88, 27.59], [2.53, 4.3, 24.1], [3.77, 3.59, 24.1], [3.72, 5.01, 20.66], [3.72, 3.57, 20.72], [-1.16, 2.17, 31.09], [0.08, 1.45, 31.09], [-1.14, 2.17, 27.59], [6.3, 0.74, 27.59], [-1.19, 2.16, 24.1], [0.05, 1.44, 24.1], [-0.0, 2.85, 20.71], [-0.0, 1.41, 20.66], [1.32, 2.17, 31.09], [2.56, 1.45, 31.09], [1.34, 2.17, 27.59], [1.34, 0.74, 27.59], [1.29, 2.16, 24.1], [2.53, 1.44, 24.1], [2.48, 2.85, 20.72], [2.47, 1.42, 20.71], [3.8, 2.17, 31.09], [5.04, 1.45, 31.09], [3.82, 2.17, 27.59], [3.82, 0.74, 27.59], [3.77, 2.16, 24.1], [5.01, 1.44, 24.1], [4.95, 2.85, 20.72], [4.96, 1.42, 20.71], [0.08, 0.02, 31.09], [-2.4, 5.75, 31.09], [0.1, 0.02, 27.59], [3.82, 5.03, 27.59], [0.05, 0.01, 24.1], [-2.43, 5.74, 24.1], [1.23, 0.7, 20.66], [-2.49, 5.72, 20.66], [2.56, 0.02, 31.09], [0.08, 5.75, 31.09], [2.58, 0.02, 27.59], [-1.14, 5.03, 27.59], [2.53, 0.01, 24.1], [0.05, 5.74, 24.1], [3.72, 0.71, 20.71], [-0.0, 5.71, 20.71], [5.04, 0.02, 31.09], [2.56, 5.75, 31.09], [5.06, 0.02, 27.59], [1.34, 5.03, 27.59], [5.01, 0.01, 24.1], [2.53, 5.74, 24.1], [6.21, 0.7, 20.66], [2.49, 5.72, 20.66]], "relaxed_positions_A": [[-2.81, 4.87, 7.41], [5.63, 0.0, 7.41], [0.91, 1.57, 7.4], [-1.45, 2.51, 7.31], [2.9, 0.0, 7.31], [2.27, 3.94, 7.31], [-0.0, 4.3, 8.37], [3.72, 2.15, 8.37], [6.52, 1.6, 9.83], [-1.87, 6.44, 9.83], [2.8, 4.84, 9.83], [-2.25, 3.9, 9.79], [4.51, 0.0, 9.79], [1.47, 2.54, 9.79], [3.72, 2.15, 11.06], [-0.0, 4.29, 11.06], [4.65, 4.83, 12.34], [1.86, 6.44, 12.34], [0.93, 1.61, 12.34], [-1.46, 2.53, 12.34], [-0.8, 6.44, 12.34], [2.26, 3.92, 12.34], [0.0, 4.3, 13.61], [3.72, 2.15, 13.61], [-0.93, 1.61, 14.91], [-1.86, 6.44, 14.91], [2.79, 4.83, 14.91], [-2.26, 3.91, 14.86], [0.8, 6.44, 14.87], [1.46, 2.53, 14.87], [3.72, 2.15, 16.19], [-0.0, 4.3, 16.19], [-2.78, 4.81, 17.29], [5.56, 0.0, 17.29], [0.94, 1.63, 17.29], [-1.45, 2.52, 17.5], [2.91, 0.0, 17.5], [2.27, 3.92, 17.5], [0.01, 4.3, 18.86], [3.72, 2.15, 18.86], [-2.45, 4.32, 30.96], [-1.21, 3.6, 30.96], [-2.44, 4.32, 27.45], [5.0, 2.88, 27.45], [-2.43, 4.3, 24.1], [-1.19, 3.59, 24.1], [-1.24, 5.01, 20.79], [-1.24, 3.57, 20.79], [0.03, 4.32, 30.96], [1.27, 3.6, 30.96], [0.04, 4.32, 27.45], [0.04, 2.88, 27.45], [0.05, 4.3, 24.1], [1.29, 3.59, 24.1], [1.24, 5.01, 20.79], [1.24, 3.58, 20.79], [2.51, 4.32, 30.96], [3.75, 3.6, 30.96], [2.52, 4.32, 27.45], [2.52, 2.88, 27.45], [2.53, 4.3, 24.1], [3.77, 3.59, 24.1], [3.72, 5.02, 20.77], [3.72, 3.58, 20.79], [-1.21, 2.17, 30.96], [0.03, 1.45, 30.96], [-1.2, 2.17, 27.45], [6.24, 0.74, 27.45], [-1.19, 2.16, 24.1], [0.05, 1.44, 24.1], [-0.0, 2.85, 20.78], [0.0, 1.41, 20.76], [1.27, 2.17, 30.96], [2.51, 1.45, 30.96], [1.28, 2.17, 27.45], [1.28, 0.74, 27.45], [1.29, 2.16, 24.1], [2.53, 1.44, 24.1], [2.48, 2.86, 20.79], [2.48, 1.42, 20.79], [3.75, 2.17, 30.96], [4.99, 1.45, 30.96], [3.76, 2.17, 27.45], [3.76, 0.74, 27.45], [3.77, 2.16, 24.1], [5.01, 1.44, 24.1], [4.96, 2.85, 20.79], [4.96, 1.42, 20.79], [0.03, 0.02, 30.96], [-2.45, 5.75, 30.96], [0.04, 0.02, 27.45], [3.76, 5.03, 27.45], [0.05, 0.01, 24.1], [-2.43, 5.74, 24.1], [1.23, 0.7, 20.76], [-2.49, 5.73, 20.77], [2.51, 0.02, 30.96], [0.03, 5.75, 30.96], [2.52, 0.02, 27.45], [-1.2, 5.03, 27.45], [2.53, 0.01, 24.1], [0.05, 5.74, 24.1], [3.72, 0.71, 20.79], [-0.0, 5.72, 20.79], [4.99, 0.02, 30.96], [2.51, 5.75, 30.96], [5.0, 0.02, 27.45], [1.28, 5.03, 27.45], [5.01, 0.01, 24.1], [2.53, 5.74, 24.1], [6.21, 0.7, 20.77], [2.49, 5.73, 20.77]], "largest_force_eV_per_A": 0.07}, "notes_on_the_results": {"warnings": ["C has few states at its Fermi level, which its faces, strain or doping can therefore move, and it's calculated without spin–orbit coupling. On this k-mesh its slab shows a gap of 0.22 eV, within which that level is unsure, and the standard errors allow half of it.", "The joined cell has rearranged, moving an atom of C in C by 1.4 Å, and another search could end elsewhere.", "Alone, the slab of C has rearranged, moving an atom of C by 1.4 Å, much as in the joined cell. Its bare levels are that slab's, and the work is measured against it."]}, "run_times": ["structure search with the learned potential PET-MAD and D3 (112 atoms): 518 s on 16 vCPUs (AMD EPYC).", "r²SCAN+rVV10 relaxation of a slab in our DFT code, 7 runs (40 to 112 atoms): 52 to 1,181 s each on 16 vCPUs (AMD EPYC, Intel Xeon).", "r²SCAN+rVV10 single point of a slab in our DFT code, 3 runs (112 atoms): 198 to 314 s each on 60 vCPUs (AMD EPYC).", "r²SCAN+rVV10 single point of a slab in our DFT code, 4 runs (40 to 72 atoms): 111 to 150 s each on 16 vCPUs (AMD EPYC)."]}